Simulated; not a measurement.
{"formula": "Sr2RuO5", "space_group": "Pnma", "property": "a calculation that gave no result", "of": {"calculation": "a search for hops in a learned potential", "settings": {"ion": "O", "by": "interstitial"}}, "method": {"name": "a search for hops in a learned potential, for the crystal as relaxed in r²SCAN", "program": "UPET 0.3.1, and the DFT code"}, "notes": ["The remaining notes are on the crystal's structure and ground state.", "r²SCAN can choose the wrong magnetic order, or give one to a crystal that really has none."], "caution": "The crystal's structure or ground state is in some doubt; see the notes after the results.", "structure": {"cell": {"a": 7.058, "b": 5.542, "c": 10.857}, "sites": [["Sr", "4c", 0.0351, 0.25, 0.2062], ["Sr", "4c", 0.3136, 0.25, 0.9167], ["Ru", "4c", 0.3091, 0.25, 0.5638], ["O", "4a", 0, 0, 0], ["O", "4c", 0.2266, 0.25, 0.3971], ["O", "4c", 0.4657, 0.25, 0.6987], ["O", "8d", 0.1504, 0.0056, 0.6144]], "relaxed_in": "r²SCAN", "starting_structure": "a calculated one from the Alexandria database"}, "ground_state": {"method": "r²SCAN", "program": "dft", "energy_above_hull_meV_per_atom": 14, "magnetic_order": "antiferromagnetic"}, "notes_on_the_results": {"notes": ["No barrier is given for interstitial O, since the search in the learned potential failed to reach the saddle of a hop that may decide the barrier. So DFT had no sound path to calculate. The search ran in the learned potential PET-OMat, in a supercell of 128 atoms that repeats every 12.9 Å, with the crystal's lattice held. The interstitial and its saddles were then relaxed again in a cell of 256 atoms (14.1 Å), whose energies are given. The potential has no notion of charge. In PET-OMat the perfect supercell is slightly unstable: relaxed from small random shifts, its atoms end up to 0.28 Å from their sites, and its energy falls by 1.3 meV per atom, or 0.16 eV in all. The hops are those of the distorted supercell, with one of each kind standing for the rest. The interstitial can rest in several forms. The lowest turned up only along one of the paths, and is spread out, with 4 O atoms off their sites in place of 3, whose sites span 2.76 Å. Form A, which is 0.44 eV higher, is at (0.24, 0.08, 0.33), with 1 O at 1.45 Å. Form B, which is 0.11 eV higher, is at (0.30, 0.03, 0.24), with 1 O at 1.41 Å. Form C, which is 0.36 eV higher, is spread out, with 3 O atoms off their sites in place of 2, whose sites span 2.76 Å. Form D, which is 0.38 eV higher, is a pair of O atoms 2.59 Å apart that share one O3 site. Form E, which is 0.21 eV higher, is at (0.46, 0.05, 0.10), with 1 O at 1.40 Å. Form F, which is 0.59 eV higher, is at (0.13, 0.12, 0.80), with 1 O at 1.38 Å. Form G, which is 0.26 eV higher, is at (0.14, 0.62, 0.24), with 1 Ru at 2.06 Å and 1 O at 1.42 Å. Form H, which is as low, is a pair of O atoms 2.40 Å apart that share one O4 site. Energies are counted from the interstitial's lowest form. The interstitial's lowest hops are one from form H to form A, in which 3 atoms move together, by 1.37, 1.15 and 0.94 Å, with its saddle at 0.26 eV in the smaller cell; one from form B to form E, in which 2 atoms move, but not in step, by 1.42 and 0.85 Å, at 0.41 eV; another from form H to form A, in which 3 atoms move together, by 1.37, 1.15 and 0.94 Å, at 0.48 eV (0.28 in the smaller cell); one from form G to form F, in which 2 atoms move together, by 1.35 and 1.10 Å, at 0.58 eV in the smaller cell; another from form G to form F, in which 2 atoms move together, by 1.35 and 1.10 Å, at 0.76 eV (0.49 in the smaller cell). A saddle that is given only for the smaller cell couldn't be followed into the larger. Of 80 candidate hops, 10 were followed to a saddle. As the potential relaxes them, without DFT, the hops that it followed to a saddle cross the crystal along b at 0.82 eV, which is at best an upper limit. That figure doesn't count as a value. Halfway along, and roughly relaxed by the potential in the smaller cell, one hop whose saddle wasn't reached lies at 0.37 eV. The search broke down there, so that is no result. Every barrier, place, length and energy here, but the perfect crystal's, comes from structures that the learned potential relaxed and DFT didn't. Fixed settings of the search for hops, unless a run says otherwise: BFGS relaxes the defect's forms to 0.015 eV/Å or for 150 steps, whichever comes first. Each hop is first relaxed halfway along, in up to 5 of the roomiest ways past the atoms in between. Only hops that may bear on a barrier, and a few more, get a band, by one of those ways. Another way gets one only if its middle lies below that band's top, so a lower way can be missed. A band starts with 5 to 9 images between its ends, and has springs of 1 eV/Å² and the improved tangent. FIRE moves it to 0.3 eV/Å or for 25 steps, and then, with its top image climbing and looser limits for the others, to 0.04 eV/Å or for 80 steps. A band that passes a resting place is split there. A top image that hasn't settled is then moved on its own, by BFGS. A hop is given up if its ends relax to other places, if over 0.12 eV/Å is left on its top image, or if an atom jumps over 2.2 Å between images. In a larger cell BFGS relaxes each form and saddle to 0.01 eV/Å or for 110 steps, with a saddle kept from moving along its unstable mode, or along its band if none is found. It counts as lost there if its fastest atom's distance to one of its 4 nearest neighbours changes by over 0.3 Å. Any band still running 120 minutes into the search is stopped, and so is any relaxation at 180 minutes. Fixed settings of the denser bands in PET-OMat: up to 12 hops that still have no saddle, and may decide the easiest path or the barrier that was asked for, get such bands from two starts, and keep the lower. Those have 7 to 35 images between their ends, whatever number the run has set, and springs of 5 eV/Å². FIRE moves them whole for up to 250 steps, and only then do their top images climb, by BFGS. They are given up 220 minutes into the search, and in this potential the search's other two limits on time are 180 minutes longer than usual. Within one search, any second potential only recalculates the energies, with no atom moved, and its figures aren't given here.", "The remaining notes are on the crystal's structure and ground state.", "In its magnetic order, a distortion shifts atoms by up to 0.01 Å, which is averaged out in the structure that is given.", "Without a U, the gap in r²SCAN of a compound with moments on an open d shell can be several times too narrow.", "The ground state leaves out spin–orbit coupling, which is strong on Ru, and can change or remove the moments, and with them the order and any gap."]}, "run_times": {"this_calculation": ["The learned potential PET-OMat, relaxations and nudged elastic bands for an interstitial's hops, then single points of the smaller cell in MACE-MPA-0 (129 atoms, at least 10 paths, minima and saddles relaxed again with 257 atoms): 3.7 h on 16 vCPUs (AMD EPYC)."]}}